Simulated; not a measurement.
{"material": "amorphous SiO₂/largely crystalline HfO₂ with an oxide layer of 75% Ta and 25% Be", "family": "dipole layers between amorphous silica and largely crystalline hafnia", "design": {"dopant": "Ta", "codopant": "Be", "share": 25}, "added_cations_1e14_per_cm2": {"Be": 1.81, "Ta": 5.44}, "method": "Learned potentials made this structure. NEP89 quenched the two films, and PET-MAD relaxed them, and then, with every mass set to 25 u, melted the middle of the stack at 5000 K, held it at 3200 K for 4.5 ps, cooled it to 1400 K in 9 ps and then to 100 K, and relaxed it. r²SCAN at 500 eV (PAW, Γ point, dipole correction) then relaxed it for up to 12 steps, towards 0.12 eV/Å. Atoms tagged 0 stayed where the potentials put them, and those tagged 2 moved as one body. The undoped stacks' and crystalline oxides' values were calculated beforehand in the DFT code, with the same PAW files. A threshold shift is the vacuum step of a blank, which is the same stack with a layer of HfO₂, less this stack's.", "check_against_measurements": "This method missed its check: for six elements, differences between mean shifts were 0.32 V off, where 0.25 was allowed and predicting no change gives 0.44. That supports a large change's direction, and not its size. The other quantities are unchecked. No measured shift was compared for Be.", "limits": "There is no silicon channel, gate metal or fixed charge, and the layer was put at the interface by hand. The potentials have no explicit long-range electrostatics. PET-MAD's energies favour large dipoles more than r²SCAN's do, so it probably exaggerates differences between layers. The slab's free faces can set its gap. The melt's height is fixed by an assumed volume for each oxide, which the added thickness mostly repeats.", "note": "This is one small glass. Its step scatters from glass to glass by 0.6 to 1.2 V, depending on the layer, so only the mean of many is a prediction. A state's shares are as the DFT code divides it among the atoms, and another division would give other shares.", "zero_of_the_shifts": "The blank only adds HfO₂ to HfO₂, which should shift nothing, yet its vacuum step lies 0.26 ± 0.05 V from that of the stack with no layer, for an unknown cause. So the zero of these shifts is unsure by about that much, and those from the blank were mostly more negative than the measured ones. This layer's mean shift is negative from the blank and positive from the stack with no layer, so the calculation doesn't show which way it moves a threshold.", "threshold_shift_of_all_cells_V": {"mean": -0.051, "standard_error": 0.069, "cells": 128, "mean_from_the_stack_with_no_layer": 0.214}, "r2SCAN": {"vacuum_step_hafnia_less_silica_eV": -1.005, "slab_gap_eV": 3.862, "highest_filled_state_shares": {"Si": 0.0, "O": 0.95, "Hf": 0.04, "Be": 0.0, "Ta": 0.01}, "lowest_empty_state_shares": {"Si": 0.0, "O": 0.34, "Hf": 0.12, "Be": 0.0, "Ta": 0.54}, "threshold_shift_V": -0.595, "largest_force_left_eV_per_angstrom": 0.061, "dopants": {"Be": {"effective_coordination_number": 2.89, "oxygen_bond_angstrom": 1.537, "share_of_its_oxygens_on_Si": 0.33, "share_of_its_oxygens_on_Hf": 0.5}, "Ta": {"effective_coordination_number": 5.27, "oxygen_bond_angstrom": 1.958, "share_of_its_oxygens_on_Si": 0.34, "share_of_its_oxygens_on_Hf": 0.52}}, "Si_O_Si_bridges": 40, "oxygens_on_one_Si": 15, "O_O_bonds": 0}, "structure_from_the_learned_potentials": {"cell_angstrom": [10.5, 10.5, 29.0], "elements": "Si Si Si Si O Si O O O O O O O O Si O Si O O O O Si Si O Si O Si Si O Si O Si O O Si O O Si Si O Si O O O Si O Si O O O O O O O O Si O O O Si O O O O O O Si O O O Si O O O O Hf Hf Hf O O Hf O Hf O Hf O O Hf O O Hf Hf O O Hf Hf O O Hf Hf O O O O Hf O O Hf O Hf O O Hf O O O O O O O Hf O O O O Hf Hf O O O O O Hf Hf O O O O O O O O Hf Hf Be O O O O O O Ta Ta O O O O Be Ta Ta O O Ta O O O Ta O O", "tags": "1011010101001010100110011001000000101001000111001101111100101101010111101222222221111221111221211111112211122121212122121112112122111222121222221111111111111111111111111", "positions_angstrom": [[5.618, 1.194, 10.771], [0.029, 0.477, 6.13], [1.592, 3.471, 10.588], [1.786, 0.563, 9.738], [0.359, 4.674, 5.491], [7.914, 3.043, 11.37], [9.82, 3.483, 7.513], [9.332, 3.011, 12.087], [0.684, 6.24, 7.701], [5.075, 0.672, 12.172], [0.181, 1.954, 5.479], [3.672, 9.9, 7.782], [8.45, 10.037, 9.604], [10.15, 7.222, 5.502], [4.504, 3.86, 9.423], [7.643, 7.976, 5.58], [10.442, 5.828, 9.108], [6.54, 6.491, 7.378], [8.519, 3.264, 5.21], [5.511, 0.086, 9.594], [2.742, 7.076, 14.002], [5.299, 6.483, 8.39], [2.772, 0.63, 7.181], [1.049, 5.915, 12.592], [5.772, 4.077, 13.557], [7.267, 3.893, 7.432], [9.726, 9.904, 8.651], [0.336, 7.161, 11.88], [4.418, 3.445, 7.882], [9.18, 8.419, 6.007], [9.658, 9.838, 5.331], [4.358, 3.107, 6.311], [4.987, 6.878, 5.299], [2.139, 1.494, 8.409], [8.646, 7.879, 13.826], [1.559, 10.446, 6.339], [4.132, 8.582, 12.538], [0.732, 6.16, 6.071], [6.57, 6.749, 5.79], [4.958, 7.997, 9.129], [3.713, 6.039, 5.962], [9.44, 8.628, 7.626], [3.912, 6.239, 7.566], [5.214, 2.655, 10.26], [4.32, 9.521, 9.213], [1.335, 8.448, 12.224], [8.556, 4.02, 8.387], [9.779, 0.637, 7.575], [2.602, 9.724, 14.276], [6.946, 9.422, 11.666], [2.232, 6.563, 5.569], [1.307, 1.834, 10.615], [5.342, 5.276, 9.496], [9.381, 10.401, 12.054], [8.145, 3.36, 9.805], [8.142, 10.345, 11.143], [7.074, 5.351, 5.139], [8.817, 5.601, 8.71], [6.793, 3.824, 12.234], [9.993, 3.36, 5.902], [0.177, 6.96, 10.251], [0.506, 4.415, 9.795], [3.708, 4.437, 5.614], [0.608, 9.969, 9.478], [3.584, 1.677, 6.222], [9.3, 7.376, 12.409], [7.146, 3.866, 5.808], [3.019, 3.979, 10.017], [3.066, 10.104, 10.18], [7.314, 1.404, 11.128], [2.627, 8.512, 13.241], [5.812, 2.971, 5.578], [9.453, 2.842, 14.87], [0.729, 6.625, 23.808], [7.732, 6.625, 23.801], [4.232, 0.006, 22.33], [5.981, 2.671, 23.431], [7.732, 0.008, 22.332], [5.982, 4.141, 22.038], [9.484, 6.67, 21.845], [9.481, 2.67, 23.437], [4.738, 7.585, 15.87], [1.055, 9.45, 18.58], [3.096, 3.536, 19.267], [6.492, 6.768, 15.829], [5.983, 6.669, 21.845], [9.482, 4.141, 22.047], [2.568, 0.165, 16.072], [3.104, 6.221, 17.852], [7.816, 2.73, 19.826], [7.464, 9.444, 18.348], [7.732, 5.256, 22.328], [7.728, 3.818, 23.858], [9.076, 5.449, 17.89], [0.732, 5.258, 22.333], [9.437, 1.491, 16.369], [2.24, 0.564, 18.165], [7.628, 0.171, 20.153], [9.667, 6.886, 16.605], [2.369, 1.802, 19.743], [2.148, 8.211, 19.608], [4.41, 5.608, 20.121], [2.478, 1.422, 21.848], [2.48, 9.394, 22.047], [9.513, 1.531, 19.676], [0.579, 2.637, 19.875], [9.212, 2.777, 17.88], [0.73, 0.008, 22.333], [5.983, 1.418, 21.848], [6.165, 6.797, 19.568], [2.478, 6.672, 21.85], [6.888, 3.108, 16.789], [4.232, 5.257, 22.329], [2.257, 8.816, 16.859], [4.233, 6.623, 23.803], [7.944, 7.914, 19.74], [9.481, 9.393, 22.042], [4.232, 3.816, 23.856], [4.228, 0.748, 20.2], [5.982, 9.39, 22.041], [6.008, 1.507, 19.715], [6.312, 0.637, 17.9], [7.722, 5.353, 20.099], [0.731, 1.376, 23.808], [6.23, 5.286, 14.523], [9.403, 6.512, 19.712], [2.481, 2.67, 23.433], [9.47, 0.065, 18.129], [7.73, 9.067, 23.858], [0.728, 9.068, 23.859], [0.654, 0.07, 20.227], [0.68, 5.596, 20.179], [2.464, 6.335, 19.711], [2.48, 7.92, 23.435], [4.232, 9.065, 23.857], [0.732, 3.818, 23.861], [0.968, 6.647, 15.978], [7.732, 1.375, 23.807], [5.726, 8.465, 18.727], [4.231, 1.374, 23.802], [2.482, 4.143, 22.044], [9.481, 1.421, 21.851], [5.982, 7.919, 23.431], [9.48, 7.919, 23.431], [4.417, 4.194, 19.283], [6.469, 5.77, 17.75], [5.712, 3.45, 19.025], [7.863, 8.084, 16.844], [4.234, 4.416, 13.002], [4.184, 1.352, 16.294], [0.533, 0.967, 13.509], [5.661, 9.506, 13.105], [2.901, 6.936, 16.163], [10.251, 7.809, 18.342], [1.413, 3.767, 14.557], [5.834, 2.67, 14.379], [5.58, 10.394, 14.688], [10.117, 10.192, 13.364], [6.025, 1.51, 15.892], [0.169, 2.73, 13.475], [6.991, 8.16, 13.898], [8.636, 6.61, 14.888], [2.5, 5.019, 13.651], [0.753, 0.843, 16.067], [1.64, 3.607, 12.201], [9.594, 9.084, 14.337], [7.592, 3.964, 18.296], [3.265, 5.207, 15.39], [7.767, 0.661, 15.758]]}, "structure_after_r2SCAN": {"cell_angstrom": [10.5, 10.5, 29.0], "elements": "Si Si Si Si O Si O O O O O O O O Si O Si O O O O Si Si O Si O Si Si O Si O Si O O Si O O Si Si O Si O O O Si O Si O O O O O O O O Si O O O Si O O O O O O Si O O O Si O O O O Hf Hf Hf O O Hf O Hf O Hf O O Hf O O Hf Hf O O Hf Hf O O Hf Hf O O O O Hf O O Hf O Hf O O Hf O O O O O O O Hf O O O O Hf Hf O O O O O Hf Hf O O O O O O O O Hf Hf Be O O O O O O Ta Ta O O O O Be Ta Ta O O Ta O O O Ta O O", "tags": "1011010101001010100110011001000000101001000111001101111100101101010111101222222221111221111221211111112211122121212122121112112122111222121222221111111111111111111111111", "positions_angstrom": [[5.62, 1.189, 10.766], [0.029, 0.477, 6.13], [1.592, 3.484, 10.59], [1.782, 0.572, 9.742], [0.359, 4.674, 5.491], [7.909, 3.051, 11.368], [9.82, 3.483, 7.513], [9.321, 3.026, 12.097], [0.684, 6.24, 7.701], [5.076, 0.654, 12.16], [0.181, 1.954, 5.479], [3.672, 9.9, 7.782], [8.447, 10.05, 9.593], [10.15, 7.222, 5.502], [4.502, 3.859, 9.423], [7.643, 7.976, 5.58], [10.442, 5.833, 9.107], [6.54, 6.491, 7.378], [8.519, 3.264, 5.21], [5.515, 0.085, 9.583], [2.733, 7.071, 13.99], [5.299, 6.483, 8.39], [2.772, 0.63, 7.181], [1.059, 5.915, 12.544], [5.769, 4.065, 13.549], [7.267, 3.893, 7.432], [9.726, 9.904, 8.651], [0.346, 7.172, 11.855], [4.418, 3.445, 7.882], [9.18, 8.419, 6.007], [9.658, 9.838, 5.331], [4.358, 3.107, 6.311], [4.987, 6.878, 5.299], [2.139, 1.494, 8.409], [8.655, 7.893, 13.805], [1.559, 10.446, 6.339], [4.136, 8.545, 12.494], [0.732, 6.16, 6.071], [6.57, 6.749, 5.79], [4.952, 7.998, 9.125], [3.713, 6.039, 5.962], [9.44, 8.628, 7.626], [3.912, 6.239, 7.566], [5.206, 2.646, 10.252], [4.318, 9.523, 9.215], [1.348, 8.455, 12.194], [8.556, 4.02, 8.387], [9.779, 0.637, 7.575], [2.618, 9.712, 14.243], [6.982, 9.442, 11.68], [2.232, 6.563, 5.569], [1.295, 1.85, 10.6], [5.343, 5.273, 9.49], [9.434, 10.463, 11.999], [8.15, 3.362, 9.804], [8.159, 10.368, 11.137], [7.074, 5.351, 5.139], [8.817, 5.601, 8.71], [6.777, 3.824, 12.218], [9.993, 3.36, 5.902], [0.178, 6.983, 10.227], [0.5, 4.424, 9.8], [3.708, 4.437, 5.614], [0.612, 9.973, 9.468], [3.584, 1.677, 6.222], [9.314, 7.388, 12.387], [7.146, 3.866, 5.808], [3.014, 3.989, 10.007], [3.066, 10.119, 10.179], [7.317, 1.414, 11.121], [2.641, 8.499, 13.211], [5.812, 2.971, 5.578], [9.452, 2.776, 14.88], [0.748, 6.583, 23.79], [7.751, 6.583, 23.783], [4.25, -0.036, 22.313], [6.0, 2.629, 23.413], [7.75, -0.034, 22.314], [6.0, 4.099, 22.021], [9.502, 6.628, 21.828], [9.499, 2.628, 23.42], [4.755, 7.561, 15.836], [1.044, 9.419, 18.534], [3.154, 3.453, 19.253], [6.504, 6.741, 15.818], [6.001, 6.627, 21.828], [9.501, 4.1, 22.029], [2.572, 0.134, 16.05], [3.112, 6.187, 17.837], [7.849, 2.69, 19.833], [7.46, 9.398, 18.334], [7.751, 5.214, 22.31], [7.746, 3.776, 23.841], [9.097, 5.378, 17.875], [0.75, 5.216, 22.316], [9.419, 1.413, 16.368], [2.248, 0.522, 18.13], [7.631, 0.125, 20.134], [9.684, 6.815, 16.591], [2.404, 1.744, 19.724], [2.133, 8.184, 19.576], [4.422, 5.57, 20.092], [2.497, 1.38, 21.831], [2.499, 9.352, 22.029], [9.54, 1.482, 19.665], [0.609, 2.569, 19.879], [9.232, 2.711, 17.879], [0.748, -0.034, 22.316], [6.002, 1.376, 21.83], [6.182, 6.746, 19.549], [2.496, 6.63, 21.832], [6.907, 3.074, 16.774], [4.25, 5.215, 22.312], [2.292, 8.781, 16.828], [4.252, 6.581, 23.786], [7.96, 7.865, 19.705], [9.499, 9.351, 22.024], [4.251, 3.774, 23.839], [4.254, 0.686, 20.181], [6.001, 9.348, 22.024], [6.024, 1.478, 19.707], [6.322, 0.61, 17.888], [7.748, 5.309, 20.08], [0.749, 1.334, 23.791], [6.252, 5.272, 14.5], [9.421, 6.47, 19.695], [2.5, 2.628, 23.416], [9.469, -0.001, 18.112], [7.748, 9.025, 23.841], [0.747, 9.026, 23.842], [0.657, -0.001, 20.201], [0.699, 5.565, 20.158], [2.473, 6.319, 19.7], [2.499, 7.879, 23.417], [4.251, 9.023, 23.84], [0.75, 3.776, 23.843], [0.983, 6.626, 15.944], [7.75, 1.333, 23.79], [5.73, 8.409, 18.703], [4.249, 1.332, 23.785], [2.5, 4.101, 22.027], [9.499, 1.379, 21.834], [6.0, 7.877, 23.413], [9.499, 7.877, 23.414], [4.443, 4.165, 19.259], [6.49, 5.734, 17.732], [5.75, 3.427, 19.029], [7.889, 8.038, 16.828], [4.239, 4.398, 12.993], [4.198, 1.32, 16.279], [0.584, 0.987, 13.489], [5.657, 9.487, 13.096], [2.92, 6.92, 16.158], [10.266, 7.751, 18.31], [1.372, 3.814, 14.557], [5.842, 2.658, 14.367], [5.562, 10.38, 14.662], [10.148, 10.221, 13.318], [6.031, 1.492, 15.882], [0.165, 2.738, 13.482], [7.001, 8.15, 13.878], [8.669, 6.617, 14.855], [2.503, 5.021, 13.634], [0.716, 0.704, 16.056], [1.658, 3.601, 12.202], [9.587, 9.125, 14.276], [7.624, 3.909, 18.296], [3.281, 5.191, 15.369], [7.75, 0.599, 15.729]]}, "run_times": ["melt and quench of 2 cells with the learned potential PET-MAD, 64 runs (169 atoms): 2,091 to 5,476 s each on 4 vCPUs (AMD EPYC, Intel Xeon).", "r²SCAN relaxation, 128 runs (169 atoms): 141 to 1,250 s each on 16 vCPUs (AMD EPYC, Intel Xeon).", "HSE06 single point, 4 runs (169 atoms): 439 to 1,078 s each on 16 vCPUs (AMD EPYC, Intel Xeon)."]}